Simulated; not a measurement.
{"formula": "CuMnHfS4", "space_group": "Imma", "property": "magnetic moments under pressure", "method": {"name": "r²SCAN, from cells of slightly less and more volume with the shape and atoms relaxed, at 0 K", "program": "dft", "known_error": "In our tests of r²SCAN on three strongly magnetic metals, the net moment's fall with pressure was within 12% of the measured one in two of them, but three times too small in YFe₂, and in 29 crystals whose d ln m/d ln V was 1 or more, another meta-GGA found no magnetic order in half, and typically differed by a factor of two in the rest."}, "notes": ["The values leave out spin–orbit coupling.", "The remaining notes are on the crystal's structure and ground state.", "r²SCAN can give a metal moments that are too large, or that the real one lacks, and can choose the wrong order."], "caution": "The crystal's structure or ground state is in some doubt; see the notes after the results.", "structure": {"cell": {"a": 7.162, "b": 7.097, "c": 10.498}, "sites": [["Cu", "4e", 0, 0.25, 0.6124], ["Mn", "4a", 0, 0, 0], ["Hf", "4c", 0.25, 0.25, 0.25], ["S", "8h", 0, 0.0014, 0.2506], ["S", "8i", 0.2308, 0.25, 1.005]], "relaxed_in": "r²SCAN", "starting_structure": "a calculated one, made by putting other elements into a structure from the Materials Project or the Crystallography Open Database and relaxing it with the learned potential PET-OMat"}, "values": {"log_moment_slope_with_log_volume": 0.47, "hydrostatic_bulk_modulus_GPa": 80.9}, "ground_state": {"method": "r²SCAN", "program": "dft", "energy_above_hull_meV_per_atom": 2, "magnetic_order": "antiferromagnetic", "kind_of_order_is_decided_in_this_method": false}, "notes_on_the_results": {"notes": ["With 2% less and more volume (steps of 0.02 in ln V), and the shape and atoms relaxed, in the same magnetic order, the pressure changes by +1.69 and −1.54 GPa, which is a bulk modulus of 80.9 GPa. Each 1% of volume changes a by 0.25%, b by 0.28% and c by 0.47%.", "The integral of the spin density's size, which is 0.64 μB per atom, changes by −0.95% when squeezed and by +0.91% when stretched, so d ln m/d ln V is 0.47.", "The remaining notes are on the crystal's structure and ground state.", "The magnetic order is undecided, since the lowest states are too close to rank with confidence.", "Against the structure on which the magnetic orders were first compared, the lowest one's relaxation strains the crystal by up to 3.2% and shifts atoms by up to 0.06 Å.", "The ground state's bands, in r²SCAN, touch or overlap only slightly, and that functional can close a real gap."]}, "run_times": {"this_property": ["r²SCAN relaxation in a fixed cell, 8 runs (14 atoms, 7×7×7 k-mesh, spin-polarised): from 48 s (2 steps) to 94 s (5 steps) on 16 vCPUs (AMD EPYC), summing to 9.0 min."]}}